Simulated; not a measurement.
{"material": "amorphous SiO₂/largely crystalline HfO₂ with an oxide layer of 50% Ba and 50% V", "family": "dipole layers between amorphous silica and largely crystalline hafnia", "design": {"dopant": "Ba", "codopant": "V", "share": 50}, "added_cations_1e14_per_cm2": {"Ba": 3.63, "V": 3.63}, "method": "Learned potentials made this structure. NEP89 quenched the two films, and PET-MAD relaxed them, and then, with every mass set to 25 u, melted the middle of the stack at 5000 K, held it at 3200 K for 4.5 ps, cooled it to 1400 K in 9 ps and then to 100 K, and relaxed it. r²SCAN at 500 eV (PAW, Γ point, dipole correction) then relaxed it for up to 12 steps, towards 0.12 eV/Å. Atoms tagged 0 stayed where the potentials put them, and those tagged 2 moved as one body. The undoped stacks' and crystalline oxides' values were calculated beforehand in the DFT code, with the same PAW files. A threshold shift is the vacuum step of a blank, which is the same stack with a layer of HfO₂, less this stack's.", "check_against_measurements": "This method missed its check: for six elements, differences between mean shifts were 0.32 V off, where 0.25 was allowed and predicting no change gives 0.44. That supports a large change's direction, and not its size. The other quantities are unchecked. No measured shift was compared for Ba. No measured shift was compared for V.", "limits": "There is no silicon channel, gate metal or fixed charge, and the layer was put at the interface by hand. The potentials have no explicit long-range electrostatics. PET-MAD's energies favour large dipoles more than r²SCAN's do, so it probably exaggerates differences between layers. The slab's free faces can set its gap. The melt's height is fixed by an assumed volume for each oxide, which the added thickness mostly repeats.", "note": "This is one small glass. Its step scatters from glass to glass by 0.6 to 1.2 V, depending on the layer, so only the mean of many is a prediction. A state's shares are as the DFT code divides it among the atoms, and another division would give other shares.", "zero_of_the_shifts": "The blank only adds HfO₂ to HfO₂, which should shift nothing, yet its vacuum step lies 0.26 ± 0.05 V from that of the stack with no layer, for an unknown cause. So the zero of these shifts is unsure by about that much, and those from the blank were mostly more negative than the measured ones.", "threshold_shift_of_all_cells_V": {"mean": -0.621, "standard_error": 0.083, "cells": 127, "mean_from_the_stack_with_no_layer": -0.362}, "r2SCAN": {"vacuum_step_hafnia_less_silica_eV": -2.626, "slab_gap_eV": 0.592, "highest_filled_state_shares": {"O": 0.95, "Si": 0.04, "Hf": 0.0, "V": 0.0, "Ba": 0.01}, "lowest_empty_state_shares": {"O": 0.29, "Si": 0.01, "Hf": 0.01, "V": 0.68, "Ba": 0.0}, "threshold_shift_V": 1.204, "largest_force_left_eV_per_angstrom": 0.272, "dopants": {"Ba": {"effective_coordination_number": 5.09, "oxygen_bond_angstrom": 2.625, "share_of_its_oxygens_on_Si": 0.6, "share_of_its_oxygens_on_Hf": 0.35}, "V": {"effective_coordination_number": 3.79, "oxygen_bond_angstrom": 1.718, "share_of_its_oxygens_on_Si": 0.4, "share_of_its_oxygens_on_Hf": 0.27}}, "Si_O_Si_bridges": 41, "oxygens_on_one_Si": 14, "O_O_bonds": 0}, "structure_from_the_learned_potentials": {"cell_angstrom": [10.5, 10.5, 30.0], "elements": "O O Si O O O O O O Si Si O Si Si Si O O O Si O O O Si O O O Si Si O O Si O O O Si O Si O O Si O O O O O Si O Si O Si Si O O Si Si Si O O O O O Si O O O O Si Si O O O O Hf Hf O Hf O O Hf O Hf O O Hf Hf O Hf O Hf O O O O O O Hf O O O O O Hf O Hf O O Hf Hf O O Hf O O O O O O O O O Hf O O O O Hf O O Hf Hf Hf O O Hf O Hf Hf O O O O O Hf O O O V V V O O O O Ba Ba Ba O O O O Ba O V O O O", "tags": "1000010001111101010001000001111010010001110111011001110010010001001010101112121211112221212222111111221111212121222121221211221211112222222211221111111111111111111111", "positions_angstrom": [[5.116, 4.257, 10.17], [2.27, 1.735, 8.43], [4.449, 5.534, 6.232], [8.019, 7.15, 5.24], [8.524, 3.012, 6.464], [1.212, 4.515, 10.698], [5.318, 6.712, 5.491], [0.569, 9.319, 8.68], [6.514, 10.289, 7.73], [2.953, 0.85, 9.606], [3.325, 7.113, 11.523], [5.897, 8.872, 9.858], [3.284, 4.498, 13.202], [2.787, 10.048, 12.076], [6.81, 8.898, 8.547], [9.147, 10.346, 12.375], [5.598, 1.404, 5.867], [8.334, 9.09, 9.176], [6.651, 0.181, 6.132], [6.735, 7.722, 7.437], [9.37, 0.597, 7.883], [4.312, 3.532, 12.451], [8.494, 4.187, 7.577], [1.124, 5.967, 8.355], [9.398, 8.479, 6.93], [2.342, 7.92, 7.208], [1.857, 1.486, 6.842], [0.568, 4.104, 12.156], [4.056, 1.802, 10.299], [2.839, 3.94, 16.814], [9.482, 5.026, 15.727], [7.057, 4.287, 8.277], [6.445, 2.263, 11.349], [2.818, 5.676, 6.138], [5.484, 4.293, 8.622], [3.796, 4.978, 14.672], [4.62, 2.615, 6.365], [8.17, 0.663, 5.695], [8.886, 5.684, 7.16], [5.553, 8.928, 11.443], [2.465, 8.418, 11.992], [10.278, 8.112, 13.141], [1.88, 10.378, 6.61], [2.822, 6.573, 10.108], [10.187, 2.796, 12.216], [1.316, 5.943, 9.931], [4.791, 5.529, 7.827], [3.849, 5.059, 16.288], [4.886, 7.459, 11.703], [1.972, 9.331, 7.843], [1.638, 6.504, 6.889], [8.419, 7.413, 11.844], [6.26, 0.515, 17.334], [9.957, 6.916, 12.068], [9.27, 1.555, 6.56], [6.573, 7.714, 5.818], [0.258, 6.949, 10.651], [0.367, 1.914, 6.283], [4.869, 4.063, 5.632], [2.336, 0.01, 13.525], [4.868, 2.918, 7.966], [9.285, 6.987, 6.278], [3.149, 9.836, 8.835], [4.682, 9.892, 15.493], [9.59, 3.572, 8.605], [6.321, 9.27, 5.345], [5.032, 2.879, 11.096], [9.541, 9.507, 8.187], [2.043, 0.388, 10.896], [3.066, 2.214, 6.045], [2.972, 5.995, 12.628], [0.346, 6.641, 5.887], [6.465, 1.599, 19.182], [8.273, 4.658, 20.662], [9.772, 8.488, 20.256], [3.086, 0.719, 23.223], [6.606, 0.544, 21.12], [8.336, 9.811, 22.744], [5.031, 9.489, 20.697], [6.585, 7.406, 24.758], [3.095, 6.602, 19.087], [9.175, 7.957, 17.423], [3.118, 3.081, 20.925], [10.131, 6.793, 19.075], [10.086, 5.967, 23.234], [3.082, 4.592, 24.708], [8.34, 3.302, 24.331], [4.794, 2.798, 19.098], [4.838, 8.554, 24.328], [6.525, 5.615, 21.21], [1.338, 7.083, 22.942], [4.835, 1.837, 22.938], [4.837, 7.085, 22.94], [3.084, 9.843, 24.691], [8.305, 5.998, 19.221], [8.316, 9.802, 20.655], [1.486, 7.902, 19.4], [4.148, 8.176, 19.561], [8.394, 0.696, 19.159], [10.208, 5.754, 21.023], [10.085, 7.405, 24.757], [3.086, 5.966, 23.234], [6.791, 8.625, 20.19], [10.233, 1.622, 19.174], [3.566, 1.183, 17.246], [10.162, 0.429, 21.094], [6.585, 5.969, 23.232], [1.186, 9.531, 20.573], [10.09, 2.152, 24.751], [7.208, 2.988, 17.66], [8.336, 8.556, 24.329], [1.298, 5.374, 18.889], [8.341, 4.561, 22.752], [1.34, 1.836, 22.932], [1.332, 9.808, 22.744], [10.296, 2.207, 17.298], [6.588, 9.848, 24.7], [2.949, 5.704, 21.004], [4.842, 9.809, 22.745], [10.091, 4.595, 24.709], [1.391, 4.239, 20.657], [3.086, 2.149, 24.758], [9.904, 5.292, 17.307], [8.4, 9.089, 14.788], [4.832, 4.559, 22.752], [4.836, 3.302, 24.333], [8.009, 4.341, 15.452], [6.587, 4.595, 24.702], [3.179, 1.57, 19.409], [4.959, 4.257, 20.585], [0.924, 3.865, 17.302], [3.013, 0.144, 21.046], [8.335, 7.086, 22.94], [10.088, 0.717, 23.225], [6.586, 2.155, 24.754], [1.336, 8.552, 24.329], [6.586, 0.72, 23.226], [3.089, 7.403, 24.76], [10.086, 9.846, 24.7], [8.338, 1.836, 22.938], [6.873, 3.227, 20.399], [1.328, 0.322, 19.086], [1.339, 3.301, 24.33], [1.336, 4.557, 22.749], [0.509, 8.91, 15.76], [0.182, 4.032, 15.34], [4.94, 0.789, 16.322], [8.517, 8.952, 12.914], [6.623, 3.574, 16.241], [4.854, 0.338, 19.333], [9.9, 3.284, 20.303], [5.729, 2.34, 15.48], [4.414, 10.034, 11.797], [2.772, 8.244, 14.757], [0.3, 1.377, 14.204], [8.668, 1.955, 10.361], [9.447, 6.519, 15.112], [5.474, 4.862, 16.591], [6.785, 9.184, 12.45], [1.541, 2.847, 19.051], [6.418, 7.272, 18.021], [3.45, 6.513, 16.94], [9.546, 8.173, 15.752], [1.835, 3.774, 13.183], [4.771, 5.505, 19.102], [10.224, 5.423, 12.662]]}, "structure_after_r2SCAN": {"cell_angstrom": [10.5, 10.5, 30.0], "elements": "O O Si O O O O O O Si Si O Si Si Si O O O Si O O O Si O O O Si Si O O Si O O O Si O Si O O Si O O O O O Si O Si O Si Si O O Si Si Si O O O O O Si O O O O Si Si O O O O Hf Hf O Hf O O Hf O Hf O O Hf Hf O Hf O Hf O O O O O O Hf O O O O O Hf O Hf O O Hf Hf O O Hf O O O O O O O O O Hf O O O O Hf O O Hf Hf Hf O O Hf O Hf Hf O O O O O Hf O O O V V V O O O O Ba Ba Ba O O O O Ba O V O O O", "tags": "1000010001111101010001000001111010010001110111011001110010010001001010101112121211112221212222111111221111212121222121221211221211112222222211221111111111111111111111", "positions_angstrom": [[5.14, 4.183, 10.182], [2.27, 1.735, 8.43], [4.449, 5.534, 6.232], [8.019, 7.15, 5.24], [8.524, 3.012, 6.464], [1.272, 4.308, 10.532], [5.318, 6.712, 5.491], [0.569, 9.319, 8.68], [6.514, 10.289, 7.73], [2.938, 0.81, 9.618], [3.375, 6.881, 11.526], [5.936, 8.803, 9.882], [3.052, 4.235, 13.15], [2.865, 9.813, 12.099], [6.81, 8.898, 8.547], [9.158, 9.829, 12.769], [5.598, 1.404, 5.867], [8.333, 9.106, 9.178], [6.651, 0.181, 6.132], [6.735, 7.722, 7.437], [9.37, 0.597, 7.883], [4.122, 3.343, 12.398], [8.494, 4.187, 7.577], [1.124, 5.967, 8.355], [9.398, 8.479, 6.93], [2.342, 7.92, 7.208], [1.857, 1.486, 6.842], [0.441, 3.773, 11.826], [4.102, 1.707, 10.254], [2.241, 2.796, 16.557], [8.939, 4.002, 15.784], [7.057, 4.287, 8.277], [6.383, 2.216, 11.504], [2.818, 5.676, 6.138], [5.484, 4.293, 8.622], [3.338, 4.427, 14.734], [4.62, 2.615, 6.365], [8.17, 0.663, 5.695], [8.886, 5.684, 7.16], [5.581, 8.717, 11.462], [2.507, 8.201, 11.918], [10.211, 7.451, 13.316], [1.88, 10.378, 6.61], [2.887, 6.32, 10.121], [10.221, 2.377, 11.722], [1.357, 5.794, 9.902], [4.791, 5.529, 7.827], [3.269, 4.003, 16.29], [4.932, 7.231, 11.64], [1.972, 9.331, 7.843], [1.638, 6.504, 6.889], [8.386, 7.157, 11.782], [5.734, -0.692, 17.319], [9.872, 6.536, 12.014], [9.27, 1.555, 6.56], [6.573, 7.714, 5.818], [0.326, 6.75, 10.719], [0.367, 1.914, 6.283], [4.869, 4.063, 5.632], [2.353, -0.371, 13.572], [4.868, 2.918, 7.966], [9.285, 6.987, 6.278], [3.149, 9.836, 8.835], [4.301, 8.779, 15.355], [9.59, 3.572, 8.605], [6.321, 9.27, 5.345], [4.997, 2.799, 11.1], [9.541, 9.507, 8.187], [2.139, 0.281, 10.983], [3.066, 2.214, 6.045], [2.983, 5.806, 12.693], [0.346, 6.641, 5.887], [5.908, 0.248, 19.184], [7.715, 3.249, 20.721], [9.201, 7.143, 20.337], [2.522, -0.721, 23.286], [6.043, -0.819, 21.172], [7.772, 8.37, 22.808], [4.49, 8.149, 20.745], [6.021, 5.965, 24.821], [2.529, 5.254, 19.222], [8.446, 6.763, 17.591], [2.533, 1.635, 20.967], [9.556, 5.452, 19.192], [9.522, 4.526, 23.298], [2.518, 3.152, 24.771], [7.775, 1.862, 24.394], [4.229, 1.419, 19.151], [4.273, 7.113, 24.392], [5.972, 4.202, 21.27], [0.773, 5.642, 23.005], [4.27, 0.397, 23.001], [4.272, 5.644, 23.003], [2.52, 8.403, 24.754], [7.766, 4.572, 19.273], [7.767, 8.482, 20.697], [0.928, 6.539, 19.563], [3.625, 6.777, 19.709], [7.857, -0.623, 19.184], [9.632, 4.363, 21.098], [9.52, 5.964, 24.82], [2.522, 4.526, 23.298], [6.253, 7.291, 20.237], [9.686, 0.322, 19.108], [3.04, -0.121, 17.208], [9.597, -0.928, 21.164], [6.021, 4.529, 23.295], [0.613, 8.21, 20.634], [9.526, 0.712, 24.814], [6.596, 1.796, 17.743], [7.772, 7.116, 24.392], [0.743, 4.021, 18.986], [7.777, 3.121, 22.815], [0.776, 0.396, 22.996], [0.767, 8.368, 22.807], [9.659, 1.122, 17.338], [6.024, 8.408, 24.764], [2.387, 4.27, 21.108], [4.277, 8.369, 22.808], [9.527, 3.154, 24.772], [0.85, 2.816, 20.707], [2.522, 0.709, 24.821], [9.452, 4.229, 17.343], [8.197, 8.211, 14.934], [4.268, 3.118, 22.815], [4.271, 1.862, 24.396], [7.471, 3.28, 15.615], [6.022, 3.155, 24.766], [2.624, 0.182, 19.389], [4.396, 2.846, 20.652], [0.391, 2.7, 17.311], [2.459, -1.246, 21.081], [7.77, 5.645, 23.003], [9.524, -0.723, 23.288], [6.022, 0.715, 24.817], [0.772, 7.112, 24.392], [6.022, -0.721, 23.289], [2.524, 5.962, 24.824], [9.521, 8.406, 24.763], [7.773, 0.396, 23.001], [6.322, 1.83, 20.448], [0.744, -1.019, 19.107], [0.775, 1.861, 24.394], [0.772, 3.117, 22.812], [0.086, 7.442, 16.236], [-0.362, 3.029, 15.348], [4.452, -0.377, 16.268], [8.406, 8.444, 13.105], [6.088, 2.417, 16.309], [4.308, -1.053, 19.32], [9.391, 1.889, 20.358], [5.284, 1.179, 15.48], [4.474, 9.838, 11.83], [2.07, 7.652, 14.616], [0.316, 1.089, 13.751], [8.373, 1.929, 10.11], [8.841, 5.488, 15.159], [4.857, 3.637, 16.628], [6.77, 8.882, 12.545], [1.048, 1.528, 18.985], [5.838, 5.874, 18.133], [2.877, 5.305, 17.173], [9.021, 7.058, 15.994], [1.579, 3.583, 13.026], [4.177, 4.099, 19.204], [9.918, 4.945, 12.331]]}, "run_times": ["melt and quench of 2 cells with the learned potential PET-MAD, 64 runs (166 atoms): 2,913 to 5,235 s each on 4 vCPUs (AMD EPYC, Intel Xeon).", "r²SCAN relaxation, 128 runs (166 atoms): 122 to 1,188 s each on 16 vCPUs (AMD EPYC, Intel Xeon).", "HSE06 single point, 4 runs (166 atoms): 581 to 1,053 s each on 16 vCPUs (AMD EPYC)."]}